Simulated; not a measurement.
{"formula": "Li2MoO3(TeO3)", "space_group": "P2_1/c", "property": "an insulator's quasiparticle gap, with spin–orbit coupling", "method": {"name": "G₀W₀ with spin–orbit coupling, starting from the crystal as relaxed in r²SCAN", "program": "dft", "run_in": "G₀W₀ with spin–orbit coupling", "as_run": ["G₀W₀ from r²SCAN, by the DFT code, on the structure that r²SCAN relaxed in the DFT code, with the screening's full dependence on frequency and without phonons. Each band edge is then moved as spin–orbit coupling moves it in r²SCAN."], "by_quantity": ["band gap, least direct gap: G₀W₀ from r²SCAN, plus r²SCAN's shift by spin–orbit coupling"], "in_general": "One step of many-body perturbation theory corrects the band edges, usually r²SCAN's. With elements beyond Ni, each then moves as spin–orbit coupling moves it in r²SCAN. Excitons and phonons are left out. On 23 heavy-atom crystals it missed measured gaps by 0.2 eV on average and 0.9 at worst, mostly too wide. Beyond those, CsF's was 0.8 too narrow. Copper's filled d levels make gaps about 1 eV too narrow, probably partly because our basis is incomplete. The DFT code calculates the quasiparticle levels, and r²SCAN's with and without the coupling. Our own scripts extrapolate the first in plane waves and k-points, interpolate them onto the crystal's denser bands, and add the coupling's effect.", "caveats": ["No parameter was fitted to measurement, but r²SCAN is G₀W₀'s usual start here because it came nearest to measured gaps in tests, which may have included this crystal."]}, "notes": ["G₀W₀ from r²SCAN, by the DFT code, on the structure that r²SCAN relaxed in the DFT code, with the screening's full dependence on frequency and without phonons. Each band edge is then moved as spin–orbit coupling moves it in r²SCAN."], "structure": {"cell": {"a": 5.378, "b": 13.071, "c": 8.437, "beta": 124.49}, "sites": [["Li", "4e", 0.0335, 0.0685, 0.2348], ["Li", "4e", 0.2606, 0.1458, 0.0169], ["Mo", "4e", 0.4736, 0.0892, 0.7545], ["Te", "4e", 0.1845, 0.7081, 0.9351], ["O", "4e", 0.1661, 0.055, 0.7675], ["O", "4e", 0.1943, 0.691, 0.71], ["O", "4e", 0.2179, 0.2495, 0.6908], ["O", "4e", 0.3025, 0.0209, 0.1627], ["O", "4e", 0.3107, 0.091, 0.5078], ["O", "4e", 0.3329, 0.6553, 0.4652]], "relaxed_in": "r²SCAN", "starting_structure": "a measured one from the Crystallography Open Database"}, "values": {"band_gap_by_G₀W₀_plus_r²SCAN's_shift_by_spin–orbit_coupling_in_eV": 5.18, "least_direct_gap_by_G₀W₀_plus_r²SCAN's_shift_by_spin–orbit_coupling_in_eV": 5.26, "excess_of_the_least_direct_gap_over_the_band_gap_by_G₀W₀_plus_r²SCAN's_shift_by_spin–orbit_coupling_in_eV": 0.08}, "notes_on_the_results": {"notes": ["Band gap in G₀W₀, with spin–orbit coupling: 5.18 eV, indirect, from Γ to the zone-boundary point k = (0, 0.5, 0.5). The least direct gap is 5.26 eV, at Γ. Here k is in the reciprocal axes of the conventional cell. Without the coupling the band gap is 5.21 eV. The steps and the error that follow are of that gap.", "In r²SCAN, G₀W₀'s two edge states lie 3.37 eV apart. With bare exact exchange in place of r²SCAN's exchange and correlation they would lie 12.5 eV apart, so screening takes back 7.3 eV. The quasiparticles' weights Z are 0.77 at the top and 0.78 at the bottom.", "Convergence: 12 k-points, with the screening and the empty bands cut off at 100 eV, give an unconverged 5.12 eV. Extrapolating the mesh, from 8 and 12 points, changes that by 0.00 eV. Extrapolating the basis, by runs with harder PAW files and cutoffs of up to 260 eV on a coarser mesh, and by a remainder that is fitted to higher cutoffs in small cells, changes it by +0.08 eV. The numerical error is about ±0.06 eV, mostly from the basis."], "on_the_method": {"caveats": ["The numerical error is about ±0.06 eV, mostly from the basis."], "uncertainty_of_the_calculation": {"band gap": "0.06 eV"}}}, "run_times": {"this_calculation": ["G₀W₀@r²SCAN quasiparticle energies with their ground state, 3 runs (40 atoms): from 90 s (8 k-points, 1,254 bands, 100 eV screening cutoff) to 3.5 min (12 k-points, 1,254 bands, 100 eV screening cutoff) on 16 vCPUs (Intel Xeon), summing to 7.6 min.", "G₀W₀@r²SCAN quasiparticle energies with their ground state, 2 runs (40 atoms, 2 k-points): 46 s (1,254 bands, 100 eV screening cutoff) and 99 s (1,338 bands, 105 eV screening cutoff) on 4 vCPUs (Intel Xeon).", "G₀W₀@r²SCAN quasiparticle energies with their ground state (40 atoms, 2 k-points, 4,798 bands, 260 eV screening cutoff): 1.7 min on 60 vCPUs (Intel Xeon).", "r²SCAN single point with band energies (40 atoms, 20 k-points, bands at 6 k-points): 16 s on 16 vCPUs (Intel Xeon).", "r²SCAN single point with band energies (40 atoms, 20 k-points, bands at 1 k-point): 24 s on 4 vCPUs (Intel Xeon).", "r²SCAN+SOC single point with band energies (40 atoms, 20 k-points, with a search for the band edges over many further k-points): 30 s on 16 vCPUs (AMD EPYC).", "Together these used 4.1 vCPU-hours."]}}